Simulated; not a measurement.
{"formula": "Ba2In2O5", "space_group": "Ima2", "property": "core-level binding energy in X-ray photoemission", "of": {"line": "In 3d5/2"}, "method": {"name": "HSE06 without the valence electrons' spin–orbit coupling, with a core electron taken out of one atom in a supercell of 72 atoms, and the valence electrons relaxed (ΔSCF)", "program": "dft", "known_error": "In our tests without moments, this calculation in HSE06 put 15 measured lines of elements past Ti too low by 0.4 to 2.8 eV, so only differences between one element's crystals should be set against measurements."}, "notes": ["The hole leaves the supercell charged. The DFT code adds 0.39 eV for its periodic images, with the electrons' permittivity of 4.0 to 4.4 that it gives in r²SCAN.", "Counted from the valence band's top, an energy tells as much of that top as of the atom's charge, and a spectrum that is counted from the Fermi level would lie higher.", "The sites of In are numbered as the structure lists them, and a value without a site is the mean over its atoms.", "The energies are the calculation's own, with no measured line to set their scale. In the supercell, the DFT code's search for a lower state of the electrons was off. Satellites, vibrations and surfaces are left out.", "The remaining notes are on the crystal's structure and ground state.", "The gap of an oxide of Zn, Cd, In or tetravalent Sn in r²SCAN is often half the real one."], "caution": "The crystal's structure or ground state is in some doubt; see the notes after the results.", "structure": {"cell": {"a": 16.709, "b": 6.135, "c": 5.983}, "sites": [["Ba", "8c", 0.1089, 0.0153, 0], ["In", "4a", 0, 0, 0.4952], ["In", "4b", 0.25, 0.5633, 0.0263], ["O", "4b", 0.25, 0.6332, 0.3687], ["O", "8c", 0.0081, 0.7459, 0.2488], ["O", "8c", 0.1371, 0.0537, 0.4742]], "relaxed_in": "r²SCAN", "starting_structure": "a calculated one from the Materials Project"}, "values": {"binding_energy_from_the_valence_band_top_eV": 440.12, "binding_energy_from_the_valence_band_top_by_site_eV": {"In1": 439.82, "In2": 440.42}, "counted_from": "the valence band's top"}, "ground_state": {"method": "r²SCAN", "program": "dft", "energy_above_hull_meV_per_atom": 1, "magnetic_order": "none"}, "notes_on_the_results": {"notes": ["The same calculation in plain r²SCAN gives a mean of 442.99 eV. Part of that difference is the core's own, and alike in all of the element's crystals.", "The remaining notes are on the crystal's structure and ground state.", "Learned potentials relaxed some other structures of this formula and put them higher, and DFT didn't calculate them, so one may still be lower."]}, "run_times": {"this_property": ["HSE06 single point (18 atoms, 32 k-points): 34 s on 16 vCPUs (AMD EPYC).", "r²SCAN DFPT permittivity and Born charges with their ground state (18 atoms, 64 k-points, 64-point k-mesh for the density and further k-points of its own for the field's response): 94 s on 16 vCPUs (AMD EPYC).", "pydefect, image-charge correction: 1 s on 4 vCPUs (AMD EPYC).", "HSE06 ΔSCF core-level binding energy from a ground state and a spin-polarised core-hole run, 2 runs (72 atoms, 8 k-points): 38 to 39 min each on 32 vCPUs.", "r²SCAN single point (18 atoms, 32 k-points): 7 s on 4 vCPUs (AMD EPYC).", "r²SCAN ΔSCF core-level binding energy from a ground state and a spin-polarised core-hole run, 2 runs (72 atoms, 8 k-points): 87 s to 2.0 min each on 16 vCPUs (AMD EPYC).", "Together these used 43 vCPU-hours."]}}